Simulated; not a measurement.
{"series": "A molecule breaks one of a surface atom's bonds (the proton's relay: none; the surface: amorphous Si₃N₄ with 4.3 NH₂ and 4.3 NH per nm²; the site: 2; the bond: to *N (a back bond); the atom's end groups: F; the atom's bonds to the solid: 3)", "what_changes": "the etchant", "about": "These values are gathered from the members' own records, and the series may have further members that aren't given here. A pair of members is compared in the methods that have both. The methods disagree on it if two put it in opposite orders, each by more than any stated margin, and it's otherwise too close to tell if one is within that margin. Signs are counted likewise. A percentage is null where the mean size is within the margin. Agreement between methods doesn't show that they're right.", "quantities": [{"quantity": "the barrier from the lowest earlier minimum on the surface to the saddle, in eV", "methods_and_checks": ["Plane-wave PAW DFT on slabs in VASP 6.6.1, with no zero-point terms. A learned potential proposed the structures, r²SCAN+rVV10 converged them, and any other method is a single point on those. Where 17 saddles from the same search were set against experiments, mostly for small molecules on silicon and metals, r²SCAN+rVV10's energy from the gas was off by 0.38 eV on average (70% of their mean size), and too low in 16. Against seven measured activation energies of eliminations from silanes, halodisilanes and germanes in the gas, r²SCAN+rVV10 with zero-point terms was off by 0.18 eV on average (8%), and missed our mark on the changes between like reactions (0.28 eV off, or about 100% of their mean size). On those molecules ωB97M-V (7%) and CCSD(T) (5%) met our marks. The highest step of one atom's removal didn't predict the measured activation energies of eight whole etches of Si and SiO₂, and missed our mark. Three of those, all by halogens or their atoms, had a stage for which no path to a stable product was found, and the other five were off by 0.8 eV on average (about 80%). These checks, and any counts of repeated searches, are from calculations in our DFT code, another code. The quickest 26 of 28 steps that were searched afresh in both codes had the same sort of outcome, though in one a search found only a part of the path. Their r²SCAN+rVV10 barriers and other energies differed by a mean 0.018 eV (under 2%), and by at most 0.05 eV but for two reaction energies (0.13 and 0.28 eV), whose searches probably found different products. The other 2 weren't compared. RPBE has no dispersion term, so can put a state that dispersion binds, as it does a large adsorbed molecule, far too high. The methods' agreement is therefore also counted without it."], "members": [{"member": "HCl", "note": "Only a part of the step has a saddle. In its adsorbed complex a proton is shared or has passed to a base."}, {"member": "HF", "note": "Its own record lists a doubt. In its adsorbed complex a proton is shared or has passed to a base.", "r²SCAN+rVV10": 1.43, "HSE06-D3(BJ)": 1.52, "rev-vdW-DF2": 1.45, "RPBE": 1.49}, {"member": "H₂O", "note": "Its own record lists a doubt.", "r²SCAN+rVV10": 1.33, "HSE06-D3(BJ)": 1.43, "rev-vdW-DF2": 1.34, "RPBE": 1.6}], "agreement": {"margin": 0.03, "all methods but RPBE": {"on_each_member's_sign": {"agree": 2, "disagree": 0}, "on_each_pair's_order": {"agree": 1, "disagree": 0}}, "all methods": {"on_each_member's_sign": {"agree": 2, "disagree": 0}, "on_each_pair's_order": {"agree": 0, "disagree": 1}}, "HSE06-D3(BJ) against r²SCAN+rVV10": {"on_each_member's_sign": {"agree": 2, "disagree": 0}, "on_each_pair's_order": {"agree": 1, "disagree": 0}, "mean_difference": 0.095, "mean_absolute_difference_as_percent_of_the_mean_size": 6.9, "mean_absolute_difference_in_changes_between_members_as_percent_of_their_mean_size": 10.0}, "rev-vdW-DF2 against r²SCAN+rVV10": {"on_each_member's_sign": {"agree": 2, "disagree": 0}, "on_each_pair's_order": {"agree": 1, "disagree": 0}, "mean_difference": 0.015, "mean_absolute_difference_as_percent_of_the_mean_size": 1.1, "mean_absolute_difference_in_changes_between_members_as_percent_of_their_mean_size": 10.0}, "RPBE against r²SCAN+rVV10": {"on_each_member's_sign": {"agree": 2, "disagree": 0}, "on_each_pair's_order": {"agree": 0, "disagree": 1}, "mean_difference": 0.165, "mean_absolute_difference_as_percent_of_the_mean_size": 12.0, "mean_absolute_difference_in_changes_between_members_as_percent_of_their_mean_size": 210.0}}}, {"quantity": "the largest rise on the whole way from the reactants to the products, any desorption included, in eV", "methods_and_checks": ["Plane-wave PAW DFT on slabs in VASP 6.6.1, with no zero-point terms. A learned potential proposed the structures, r²SCAN+rVV10 converged them, and any other method is a single point on those. Where 17 saddles from the same search were set against experiments, mostly for small molecules on silicon and metals, r²SCAN+rVV10's energy from the gas was off by 0.38 eV on average (70% of their mean size), and too low in 16. Against seven measured activation energies of eliminations from silanes, halodisilanes and germanes in the gas, r²SCAN+rVV10 with zero-point terms was off by 0.18 eV on average (8%), and missed our mark on the changes between like reactions (0.28 eV off, or about 100% of their mean size). On those molecules ωB97M-V (7%) and CCSD(T) (5%) met our marks. The highest step of one atom's removal didn't predict the measured activation energies of eight whole etches of Si and SiO₂, and missed our mark. Three of those, all by halogens or their atoms, had a stage for which no path to a stable product was found, and the other five were off by 0.8 eV on average (about 80%). These checks, and any counts of repeated searches, are from calculations in our DFT code, another code. The quickest 26 of 28 steps that were searched afresh in both codes had the same sort of outcome, though in one a search found only a part of the path. Their r²SCAN+rVV10 barriers and other energies differed by a mean 0.018 eV (under 2%), and by at most 0.05 eV but for two reaction energies (0.13 and 0.28 eV), whose searches probably found different products. The other 2 weren't compared. RPBE has no dispersion term, so can put a state that dispersion binds, as it does a large adsorbed molecule, far too high. The methods' agreement is therefore also counted without it."], "members": [{"member": "HCl", "note": "Only a part of the step has a saddle. In its adsorbed complex a proton is shared or has passed to a base."}, {"member": "HF", "note": "Its own record lists a doubt. In its adsorbed complex a proton is shared or has passed to a base.", "r²SCAN+rVV10": 1.43, "HSE06-D3(BJ)": 1.52, "rev-vdW-DF2": 1.45, "RPBE": 1.49}, {"member": "H₂O", "note": "Its own record lists a doubt.", "r²SCAN+rVV10": 1.33, "HSE06-D3(BJ)": 1.43, "rev-vdW-DF2": 1.34, "RPBE": 1.6}], "agreement": {"margin": 0.03, "all methods but RPBE": {"on_each_member's_sign": {"agree": 2, "disagree": 0}, "on_each_pair's_order": {"agree": 1, "disagree": 0}}, "all methods": {"on_each_member's_sign": {"agree": 2, "disagree": 0}, "on_each_pair's_order": {"agree": 0, "disagree": 1}}, "HSE06-D3(BJ) against r²SCAN+rVV10": {"on_each_member's_sign": {"agree": 2, "disagree": 0}, "on_each_pair's_order": {"agree": 1, "disagree": 0}, "mean_difference": 0.095, "mean_absolute_difference_as_percent_of_the_mean_size": 6.9, "mean_absolute_difference_in_changes_between_members_as_percent_of_their_mean_size": 10.0}, "rev-vdW-DF2 against r²SCAN+rVV10": {"on_each_member's_sign": {"agree": 2, "disagree": 0}, "on_each_pair's_order": {"agree": 1, "disagree": 0}, "mean_difference": 0.015, "mean_absolute_difference_as_percent_of_the_mean_size": 1.1, "mean_absolute_difference_in_changes_between_members_as_percent_of_their_mean_size": 10.0}, "RPBE against r²SCAN+rVV10": {"on_each_member's_sign": {"agree": 2, "disagree": 0}, "on_each_pair's_order": {"agree": 0, "disagree": 1}, "mean_difference": 0.165, "mean_absolute_difference_as_percent_of_the_mean_size": 12.0, "mean_absolute_difference_in_changes_between_members_as_percent_of_their_mean_size": 210.0}}}, {"quantity": "the saddle's energy from the gas, in eV", "methods_and_checks": ["Plane-wave PAW DFT on slabs in VASP 6.6.1, with no zero-point terms. A learned potential proposed the structures, r²SCAN+rVV10 converged them, and any other method is a single point on those. Where 17 saddles from the same search were set against experiments, mostly for small molecules on silicon and metals, r²SCAN+rVV10's energy from the gas was off by 0.38 eV on average (70% of their mean size), and too low in 16. Against seven measured activation energies of eliminations from silanes, halodisilanes and germanes in the gas, r²SCAN+rVV10 with zero-point terms was off by 0.18 eV on average (8%), and missed our mark on the changes between like reactions (0.28 eV off, or about 100% of their mean size). On those molecules ωB97M-V (7%) and CCSD(T) (5%) met our marks. The highest step of one atom's removal didn't predict the measured activation energies of eight whole etches of Si and SiO₂, and missed our mark. Three of those, all by halogens or their atoms, had a stage for which no path to a stable product was found, and the other five were off by 0.8 eV on average (about 80%). These checks, and any counts of repeated searches, are from calculations in our DFT code, another code. The quickest 26 of 28 steps that were searched afresh in both codes had the same sort of outcome, though in one a search found only a part of the path. Their r²SCAN+rVV10 barriers and other energies differed by a mean 0.018 eV (under 2%), and by at most 0.05 eV but for two reaction energies (0.13 and 0.28 eV), whose searches probably found different products. The other 2 weren't compared. RPBE has no dispersion term, so can put a state that dispersion binds, as it does a large adsorbed molecule, far too high. The methods' agreement is therefore also counted without it."], "members": [{"member": "HCl", "note": "Only a part of the step has a saddle. In its adsorbed complex a proton is shared or has passed to a base."}, {"member": "HF", "note": "Its own record lists a doubt. In its adsorbed complex a proton is shared or has passed to a base.", "r²SCAN+rVV10": 0.66, "HSE06-D3(BJ)": 0.81, "rev-vdW-DF2": 0.67, "RPBE": 1.09}, {"member": "H₂O", "note": "Its own record lists a doubt.", "r²SCAN+rVV10": 0.59, "HSE06-D3(BJ)": 0.73, "rev-vdW-DF2": 0.62, "RPBE": 1.26}], "agreement": {"margin": 0.03, "all methods but RPBE": {"on_each_member's_sign": {"agree": 2, "disagree": 0}, "on_each_pair's_order": {"agree": 1, "disagree": 0}}, "all methods": {"on_each_member's_sign": {"agree": 2, "disagree": 0}, "on_each_pair's_order": {"agree": 0, "disagree": 1}}, "HSE06-D3(BJ) against r²SCAN+rVV10": {"on_each_member's_sign": {"agree": 2, "disagree": 0}, "on_each_pair's_order": {"agree": 1, "disagree": 0}, "mean_difference": 0.145, "mean_absolute_difference_as_percent_of_the_mean_size": 23.2, "mean_absolute_difference_in_changes_between_members_as_percent_of_their_mean_size": 14.3}, "rev-vdW-DF2 against r²SCAN+rVV10": {"on_each_member's_sign": {"agree": 2, "disagree": 0}, "on_each_pair's_order": {"agree": 1, "disagree": 0}, "mean_difference": 0.02, "mean_absolute_difference_as_percent_of_the_mean_size": 3.2, "mean_absolute_difference_in_changes_between_members_as_percent_of_their_mean_size": 28.6}, "RPBE against r²SCAN+rVV10": {"on_each_member's_sign": {"agree": 2, "disagree": 0}, "on_each_pair's_order": {"agree": 0, "disagree": 1}, "mean_difference": 0.55, "mean_absolute_difference_as_percent_of_the_mean_size": 88.0, "mean_absolute_difference_in_changes_between_members_as_percent_of_their_mean_size": 342.9}}}, {"quantity": "the adsorption energy, in eV", "methods_and_checks": ["Plane-wave PAW DFT on slabs in VASP 6.6.1, with no zero-point terms. A learned potential proposed the structures, r²SCAN+rVV10 converged them, and any other method is a single point on those. Where 17 saddles from the same search were set against experiments, mostly for small molecules on silicon and metals, r²SCAN+rVV10's energy from the gas was off by 0.38 eV on average (70% of their mean size), and too low in 16. Against seven measured activation energies of eliminations from silanes, halodisilanes and germanes in the gas, r²SCAN+rVV10 with zero-point terms was off by 0.18 eV on average (8%), and missed our mark on the changes between like reactions (0.28 eV off, or about 100% of their mean size). On those molecules ωB97M-V (7%) and CCSD(T) (5%) met our marks. The highest step of one atom's removal didn't predict the measured activation energies of eight whole etches of Si and SiO₂, and missed our mark. Three of those, all by halogens or their atoms, had a stage for which no path to a stable product was found, and the other five were off by 0.8 eV on average (about 80%). These checks, and any counts of repeated searches, are from calculations in our DFT code, another code. The quickest 26 of 28 steps that were searched afresh in both codes had the same sort of outcome, though in one a search found only a part of the path. Their r²SCAN+rVV10 barriers and other energies differed by a mean 0.018 eV (under 2%), and by at most 0.05 eV but for two reaction energies (0.13 and 0.28 eV), whose searches probably found different products. The other 2 weren't compared. RPBE has no dispersion term, so can put a state that dispersion binds, as it does a large adsorbed molecule, far too high. The methods' agreement is therefore also counted without it."], "members": [{"member": "HCl", "note": "Its own record lists a doubt. In its adsorbed complex a proton is shared or has passed to a base.", "r²SCAN+rVV10": -1.14, "HSE06-D3(BJ)": -1.17, "rev-vdW-DF2": -1.09, "RPBE": -0.61}, {"member": "HF", "note": "Its own record lists a doubt. In its adsorbed complex a proton is shared or has passed to a base.", "r²SCAN+rVV10": -0.78, "HSE06-D3(BJ)": -0.71, "rev-vdW-DF2": -0.78, "RPBE": -0.4}, {"member": "H₂O", "note": "Its own record lists a doubt.", "r²SCAN+rVV10": -0.74, "HSE06-D3(BJ)": -0.7, "rev-vdW-DF2": -0.72, "RPBE": -0.34}], "agreement": {"margin": 0.03, "all methods but RPBE": {"on_each_member's_sign": {"agree": 3, "disagree": 0}, "on_each_pair's_order": {"agree": 2, "disagree": 0, "too_close_to_tell": 1}}, "all methods": {"on_each_member's_sign": {"agree": 3, "disagree": 0}, "on_each_pair's_order": {"agree": 2, "disagree": 0, "too_close_to_tell": 1}}, "HSE06-D3(BJ) against r²SCAN+rVV10": {"on_each_member's_sign": {"agree": 3, "disagree": 0}, "on_each_pair's_order": {"agree": 2, "disagree": 0, "too_close_to_tell": 1}, "mean_difference": 0.0267, "mean_absolute_difference_as_percent_of_the_mean_size": 5.3, "mean_absolute_difference_in_changes_between_members_as_percent_of_their_mean_size": 25.0}, "rev-vdW-DF2 against r²SCAN+rVV10": {"on_each_member's_sign": {"agree": 3, "disagree": 0}, "on_each_pair's_order": {"agree": 3, "disagree": 0}, "mean_difference": 0.0233, "mean_absolute_difference_as_percent_of_the_mean_size": 2.6, "mean_absolute_difference_in_changes_between_members_as_percent_of_their_mean_size": 12.5}, "RPBE against r²SCAN+rVV10": {"on_each_member's_sign": {"agree": 3, "disagree": 0}, "on_each_pair's_order": {"agree": 3, "disagree": 0}, "mean_difference": 0.437, "mean_absolute_difference_as_percent_of_the_mean_size": 49.2, "mean_absolute_difference_in_changes_between_members_as_percent_of_their_mean_size": 37.5}}}, {"quantity": "the reaction energy, in eV", "methods_and_checks": ["Plane-wave PAW DFT on slabs in VASP 6.6.1, with no zero-point terms. A learned potential proposed the structures, r²SCAN+rVV10 converged them, and any other method is a single point on those. Where 17 saddles from the same search were set against experiments, mostly for small molecules on silicon and metals, r²SCAN+rVV10's energy from the gas was off by 0.38 eV on average (70% of their mean size), and too low in 16. Against seven measured activation energies of eliminations from silanes, halodisilanes and germanes in the gas, r²SCAN+rVV10 with zero-point terms was off by 0.18 eV on average (8%), and missed our mark on the changes between like reactions (0.28 eV off, or about 100% of their mean size). On those molecules ωB97M-V (7%) and CCSD(T) (5%) met our marks. The highest step of one atom's removal didn't predict the measured activation energies of eight whole etches of Si and SiO₂, and missed our mark. Three of those, all by halogens or their atoms, had a stage for which no path to a stable product was found, and the other five were off by 0.8 eV on average (about 80%). These checks, and any counts of repeated searches, are from calculations in our DFT code, another code. The quickest 26 of 28 steps that were searched afresh in both codes had the same sort of outcome, though in one a search found only a part of the path. Their r²SCAN+rVV10 barriers and other energies differed by a mean 0.018 eV (under 2%), and by at most 0.05 eV but for two reaction energies (0.13 and 0.28 eV), whose searches probably found different products. The other 2 weren't compared. RPBE has no dispersion term, so can put a state that dispersion binds, as it does a large adsorbed molecule, far too high. The methods' agreement is therefore also counted without it."], "members": [{"member": "HCl", "note": "Its own record lists a doubt. In its adsorbed complex a proton is shared or has passed to a base. It's to the lowest product found, which is at another bond or site than the path. The path's own is -0.89 eV in r²SCAN+rVV10. ", "r²SCAN+rVV10": -1.73, "HSE06-D3(BJ)": -1.71, "rev-vdW-DF2": -1.45, "RPBE": -1.14}, {"member": "HF", "note": "Its own record lists a doubt. In its adsorbed complex a proton is shared or has passed to a base. It's to the lowest product found, which is at another bond or site than the path. The path's own is -1.39 eV in r²SCAN+rVV10.", "r²SCAN+rVV10": -2.25, "HSE06-D3(BJ)": -2.11, "rev-vdW-DF2": -1.89, "RPBE": -1.71}, {"member": "H₂O", "note": "Its own record lists a doubt.", "r²SCAN+rVV10": -2.04, "HSE06-D3(BJ)": -1.95, "rev-vdW-DF2": -1.74, "RPBE": -1.4}], "agreement": {"margin": 0.03, "all methods but RPBE": {"on_each_member's_sign": {"agree": 3, "disagree": 0}, "on_each_pair's_order": {"agree": 3, "disagree": 0}}, "all methods": {"on_each_member's_sign": {"agree": 3, "disagree": 0}, "on_each_pair's_order": {"agree": 3, "disagree": 0}}, "HSE06-D3(BJ) against r²SCAN+rVV10": {"on_each_member's_sign": {"agree": 3, "disagree": 0}, "on_each_pair's_order": {"agree": 3, "disagree": 0}, "mean_difference": 0.0833, "mean_absolute_difference_as_percent_of_the_mean_size": 4.2, "mean_absolute_difference_in_changes_between_members_as_percent_of_their_mean_size": 23.1}, "rev-vdW-DF2 against r²SCAN+rVV10": {"on_each_member's_sign": {"agree": 3, "disagree": 0}, "on_each_pair's_order": {"agree": 3, "disagree": 0}, "mean_difference": 0.313, "mean_absolute_difference_as_percent_of_the_mean_size": 15.6, "mean_absolute_difference_in_changes_between_members_as_percent_of_their_mean_size": 15.4}, "RPBE against r²SCAN+rVV10": {"on_each_member's_sign": {"agree": 3, "disagree": 0}, "on_each_pair's_order": {"agree": 3, "disagree": 0}, "mean_difference": 0.59, "mean_absolute_difference_as_percent_of_the_mean_size": 29.4, "mean_absolute_difference_in_changes_between_members_as_percent_of_their_mean_size": 19.2}}}]}